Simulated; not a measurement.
{"molecule": "CuF2", "what": "The cross section and rate for the ionisation of copper difluoride by electrons, with its polarisability, in the gas", "formula": "CuF2", "about": "Each species is calculated as one molecule in vacuum, in its lowest form found. Molecules are chosen to fill series, and some have never been made.", "series": ["The ions of MF2, in the gas", "The ions of CuFX, in the gas", "The ions of CuX2, in the gas", "The ions of CuH₂₋ₙFₙ, in the gas", "The ions of CuF₂₋ₙClₙ, in the gas", "The ions of CuF₂₋ₙ(NH2)ₙ, in the gas", "The ions of CuF₂₋ₙ(OH)ₙ, in the gas", "The ions of CuF₂₋ₙ(hfac)ₙ, in the gas", "The ions of CuF₂₋ₙ(dmap)ₙ, in the gas"], "method": {"structure": "The lowest form found of the neutral, a doublet, from starts that the learned potential OrbMol-v2 proposed. It was relaxed in ωB97X-D3(BJ), in PySCF.", "cross_section": "The binary-encounter-Bethe (BEB) model of Kim and Rudd (Phys. Rev. A 50, 3954), a formula with no fitted constant, on the binding and kinetic energies of Hartree–Fock orbitals from PySCF 2.15.1. Those are in def2-TZVP. The level with the largest share (87%) of the orbital that ωB97X-D3(BJ)'s ion lacks is moved to ωB97M-V's vertical ionisation energy, as is any that lies above that, and the others keep Hartree–Fock's energies, which are often too deep. The rates depend strongly on those levels, so they're rougher than the peak. It's the total over all the ions that a collision gives, but leaves out excitation followed by autoionisation. Orbitals of like energies are listed together. Atoms beyond Ne have that basis uncontracted, and SBKJC core potentials, after Huo and Kim (Chem. Phys. Lett. 319, 576). Ionisation from those cores is left out.", "on_G₀W₀'s_levels": "The same sum, on ωB97X-D3(BJ)'s orbitals in that basis, with their binding energies from PySCF's G₀W₀ (density-fitted, by analytic continuation), and with no level moved. Each estimates a band of the photoelectron spectrum, without spin–orbit coupling, though beyond about 20 eV a real band often breaks up into satellites. Levels that DFT puts deeper than 40 eV only keep DFT's energies, and are marked so. A level's make-up is Löwdin's, in the free atoms' orbitals. Each spin has levels of its own, which only roughly stand for the ion's multiplets.", "dipole_and_polarisability": "ωB97M-V without its VV10 term, in PySCF, with all electrons in x2c-TZVPPall and diffuse functions. The polarisability is the electronic part alone, from the dipole in small static fields."}, "checks_against_measurements": ["On 1 measured peak cross section of a transition metal's compound, BEB on Hartree–Fock's levels is off by 0.30 Å² (2.0%), but that is too few to judge. BEB on G₀W₀'s levels is off by 9.7%.", "The rates, and the cross sections away from the peak, aren't checked.", "On 23 measured first photoelectron bands of transition metals' compounds (mostly closed shells), G₀W₀ is off by a mean of 0.25 eV (2.6%) and at most 0.7 eV, which passes the limit of 5% that was set beforehand. Their deeper levels aren't checked.", "On 16 measured polarisabilities (of hydrides, halides, three metallocenes and OsO4), ωB97M-V is off by a mean of 0.31 Å³ (3.6%), which passes the limit of 6% that was set beforehand, as do its trends. It had no case like this one, so this counts as unchecked."], "doubts": ["Some of these results are doubtful; see the notes after them."], "vertical_ionisation_energy_eV": {"ωB97M-V": 13.15, "PBE0-D3(BJ)": 12.77, "r²SCAN-D4": 12.23, "B2GP-PLYP-D3(BJ)": 13.35, "CCSD(T)": 13.43}, "Hartree–Fock_orbitals_[binding_eV,kinetic_eV,electrons]": [[15.5, 104.8, 4, "moved to the ionisation energy"], [16.2, 100.6, 1], [16.3, 81.1, 6], [17.8, 81.6, 1], [19.9, 268.2, 2], [21.3, 270.8, 2], [21.7, 252.4, 2], [22.5, 260.8, 2], [23.9, 249.7, 1], [40.9, 105.3, 4], [96.0, 137.6, 1], [98.3, 138.3, 2], [100.3, 138.5, 2], [102.8, 140.3, 1], [146.8, 72.4, 1], [149.8, 72.9, 1], [713.7, 1013.4, 4]], "BEB_cross_section_Å²": {"15 eV": 0.115, "20 eV": 0.747, "30 eV": 2.16, "50 eV": 3.74, "70 eV": 4.47, "100 eV": 4.86, "200 eV": 4.69, "500 eV": 3.33, "1000 eV": 2.21}, "its_peak": {"eV": 126, "Å²": 4.93}, "BEB_rate_coefficient_for_Maxwellian_electrons_m³_per_s": {"kT = 2 eV": {"value": 1.9e-17, "with_the_methods'_highest_and_lowest_ionisation_energies": [1.7e-17, 2.9e-17]}, "kT = 3 eV": {"value": 2.7e-16, "with_the_methods'_highest_and_lowest_ionisation_energies": [2.5e-16, 3.5e-16]}, "kT = 5 eV": {"value": 2.8e-15, "with_the_methods'_highest_and_lowest_ionisation_energies": [2.6e-15, 3.2e-15]}, "kT = 10 eV": {"value": 2.1e-14, "with_the_methods'_highest_and_lowest_ionisation_energies": [2e-14, 2.3e-14]}}, "on_G₀W₀'s_levels": {"G₀W₀_levels_[binding_eV,kinetic_eV,electrons,make-up]": [[13.4, 134.6, 4, "83% F 2p"], [14.3, 127.1, 1, "60% F 2p, 24% Cu 3d"], [14.5, 81.9, 5, "98% F 2p"], [15.0, 85.4, 1, "98% F 2p"], [15.5, 268.8, 2, "100% Cu 3d"], [16.3, 270.2, 2, "100% Cu 3d"], [16.4, 105.7, 1, "75% F 2p"], [17.0, 222.8, 2, "82% Cu 3d"], [17.5, 233.5, 2, "85% Cu 3d"], [18.4, 212.1, 1, "68% Cu 3d, 27% F 2p"], [35.7, 106.7, 4, "94% F 2s"], [83.9, 137.6, 5, "100% Cu 3p", "DFT's"], [86.0, 138.8, 1, "100% Cu 3p", "DFT's"], [128.2, 72.2, 2, "100% Cu 3s", "DFT's"], [672.5, 1012.9, 4, "100% F 1s", "DFT's"]], "BEB_cross_section_Å²": {"15 eV": 0.118, "20 eV": 1.04, "30 eV": 2.64, "50 eV": 4.37, "70 eV": 5.15, "100 eV": 5.59, "200 eV": 5.41, "500 eV": 3.85, "1000 eV": 2.56}, "its_peak": {"eV": 126, "Å²": 5.67}, "BEB_rate_coefficient_for_Maxwellian_electrons_m³_per_s": {"kT = 2 eV": 2.4e-17, "kT = 3 eV": 3.5e-16, "kT = 5 eV": 3.6e-15, "kT = 10 eV": 2.5e-14}, "agreement": "Its first level, at 13.34 eV, is 2% above ωB97M-V's vertical ionisation energy without its spin–orbit shift. Its peak is 15% above that on Hartree–Fock's levels, and its rate at kT = 3 eV is 32% above theirs."}, "in_ωB97M-V": {"dipole_moment_D": 0.0, "mean_polarisability_Å³": 3.23}, "atoms_in_ωB97X-D3(BJ)_Å": "Cu 0.000 0.000 0.000; F 1.617 -0.152 0.596; F -1.617 0.152 -0.596", "notes_on_the_results": {"doubts": ["In r²SCAN-D4, CuF2⁺ at the neutral's structure slid away from the electronic state that it started in."]}, "run_times": ["ωB97X-D3(BJ) relaxations of a neutral species, with its vibrations, and its single points in four functionals and with spin–orbit coupling, and its ions at that structure, its Hartree–Fock orbitals and its dipole in small fields, in PySCF (3 atoms): 304 s on 4 vCPUs (AMD EPYC).", "ωB97X-D3(BJ) single points of a neutral and its cation, with the neutral's Hartree–Fock orbitals and G0W0 levels, in PySCF (3 atoms): 45 s on 4 vCPUs (Intel Xeon)."]}